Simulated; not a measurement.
{"material": "amorphous SiO₂/largely crystalline HfO₂ with an oxide layer of 75% Tc and 25% Na", "family": "dipole layers between amorphous silica and largely crystalline hafnia", "design": {"dopant": "Na", "codopant": "Tc", "share": 75}, "added_cations_1e14_per_cm2": {"Na": 1.81, "Tc": 5.44}, "method": "Learned potentials made this structure. NEP89 quenched the two films, and PET-MAD relaxed them, and then, with every mass set to 25 u, melted the middle of the stack at 5000 K, held it at 3200 K for 4.5 ps, cooled it to 1400 K in 9 ps and then to 100 K, and relaxed it. r²SCAN at 500 eV (PAW, Γ point, dipole correction) then relaxed it for up to 12 steps, towards 0.12 eV/Å. Atoms tagged 0 stayed where the potentials put them, and those tagged 2 moved as one body. The undoped stacks' and crystalline oxides' values were calculated beforehand in the DFT code, with the same PAW files. A threshold shift is the vacuum step of a blank, which is the same stack with a layer of HfO₂, less this stack's. In trials with Tc alone, no chain of bonds joined the silica to the hafnia in 8 of 11 cells. The shift of such a cell is that of two separate faces with the oxide between them, and not of a bonded gate stack.", "check_against_measurements": "This method missed its check: for six elements, differences between mean shifts were 0.32 V off, where 0.25 was allowed and predicting no change gives 0.44. That supports a large change's direction, and not its size. The other quantities are unchecked. No measured shift was compared for Na. No measured shift was compared for Tc.", "limits": "There is no silicon channel, gate metal or fixed charge, and the layer was put at the interface by hand. The potentials have no explicit long-range electrostatics. PET-MAD's energies favour large dipoles more than r²SCAN's do, so it probably exaggerates differences between layers. The slab's free faces can set its gap. The melt's height is fixed by an assumed volume for each oxide, which the added thickness mostly repeats.", "note": "This is one small glass. Its step scatters from glass to glass by 0.6 to 1.2 V, depending on the layer, so only the mean of many is a prediction. A state's shares are as the DFT code divides it among the atoms, and another division would give other shares.", "zero_of_the_shifts": "The blank only adds HfO₂ to HfO₂, which should shift nothing, yet its vacuum step lies 0.26 ± 0.05 V from that of the stack with no layer, for an unknown cause. So the zero of these shifts is unsure by about that much, and those from the blank were mostly more negative than the measured ones.", "r2SCAN": {"vacuum_step_hafnia_less_silica_eV": 1.383, "slab_gap_eV": 1.136, "highest_filled_state_shares": {"O": 0.95, "Si": 0.0, "Hf": 0.05, "Tc": 0.0, "Na": 0.0}, "lowest_empty_state_shares": {"O": 0.48, "Si": 0.0, "Hf": 0.03, "Tc": 0.49, "Na": 0.0}, "threshold_shift_V": -2.41, "largest_force_left_eV_per_angstrom": 1.347, "dopants": {"Na": {"effective_coordination_number": 3.93, "oxygen_bond_angstrom": 2.348, "share_of_its_oxygens_on_Si": 0.75, "share_of_its_oxygens_on_Hf": 0.0}, "Tc": {"effective_coordination_number": 4.17, "oxygen_bond_angstrom": 1.738, "share_of_its_oxygens_on_Si": 0.0, "share_of_its_oxygens_on_Hf": 0.63}}, "Si_O_Si_bridges": 47, "oxygens_on_one_Si": 2, "O_O_bonds": 0}, "structure_from_the_learned_potentials": {"cell_angstrom": [10.5, 10.5, 31.0], "elements": "O Si O Si O O O O O O Si O Si O O O O Si O Si O O O Si O O Si O O O O Si Si Si O O Si O Si O O O O O O O Si Si Si O Si O Si Si O Si O O O O Si O Si Si O O O O O O Si O O Hf O O O O O O O Hf O O Hf O O Hf Hf Hf Hf O O O O O Hf O O O O O Hf O Hf Hf Hf O Hf O Hf Hf O O O Hf O Hf Hf O O O O Hf O O O O O O Hf O O Hf O O Hf O O Hf Hf O O O Tc O O Tc O Na O Tc Na O O Tc O O O O O O O O O O O O O O Tc Tc O O", "tags": "100011000101101101011011100110011111000111001110001001111000010000000100112112122211122211122211212112212121122112112112212212222112221121122211111111111111111111111111111111", "positions_angstrom": [[0.132, 4.41, 12.295], [8.499, 0.38, 6.338], [6.005, 5.307, 7.93], [9.253, 5.872, 6.873], [6.854, 2.27, 11.938], [6.885, 3.917, 9.95], [2.183, 1.842, 8.119], [8.112, 10.235, 7.781], [0.698, 2.908, 6.198], [6.372, 9.009, 9.32], [9.8, 2.844, 7.045], [9.14, 5.668, 10.438], [0.971, 1.813, 9.215], [5.594, 0.103, 7.312], [3.132, 5.99, 10.87], [9.073, 1.111, 11.209], [1.512, 9.627, 7.787], [7.168, 8.606, 10.747], [10.091, 1.973, 8.382], [9.528, 7.048, 9.693], [4.316, 4.069, 9.637], [7.318, 10.379, 5.326], [6.814, 1.056, 9.615], [3.843, 4.531, 11.147], [1.059, 3.133, 10.156], [7.854, 5.862, 6.041], [1.434, 7.113, 6.024], [7.118, 9.985, 11.657], [2.895, 8.245, 9.742], [1.994, 0.681, 5.758], [9.397, 4.352, 7.412], [0.342, 8.132, 13.01], [0.045, 0.56, 11.613], [1.163, 3.252, 11.772], [9.743, 6.882, 12.716], [4.085, 6.551, 14.102], [5.011, 2.874, 6.123], [5.503, 6.865, 5.823], [4.252, 7.87, 5.831], [8.74, 8.326, 10.295], [10.474, 9.622, 12.375], [0.894, 0.509, 10.197], [9.069, 6.907, 8.136], [4.816, 9.271, 5.115], [0.632, 7.131, 10.004], [1.748, 7.733, 12.247], [6.76, 3.858, 11.592], [2.5, 8.381, 8.179], [2.096, 2.129, 6.514], [8.59, 2.023, 6.316], [2.066, 7.231, 10.76], [5.71, 4.23, 5.542], [5.738, 3.947, 8.806], [9.38, 5.423, 12.016], [7.918, 4.716, 12.418], [7.462, 0.987, 11.129], [7.378, 8.83, 15.644], [1.685, 7.072, 7.643], [0.053, 6.23, 5.905], [9.991, 10.393, 6.032], [1.025, 9.971, 6.257], [5.282, 4.515, 11.974], [6.66, 10.376, 8.493], [6.28, 5.552, 6.329], [3.852, 8.416, 7.297], [5.303, 1.534, 5.241], [3.381, 3.003, 6.089], [5.571, 2.79, 7.668], [1.128, 8.597, 5.429], [0.781, 1.801, 12.43], [5.718, 0.02, 5.688], [2.946, 6.941, 5.338], [7.673, 0.58, 17.436], [2.537, 0.814, 18.204], [6.366, 9.04, 24.065], [0.683, 4.678, 18.475], [6.554, 0.163, 20.151], [6.364, 3.794, 24.067], [7.441, 6.069, 17.649], [8.116, 3.467, 25.878], [8.116, 8.719, 25.878], [4.614, 4.908, 24.36], [4.48, 1.109, 18.651], [2.686, 4.091, 20.303], [9.716, 1.178, 21.718], [9.865, 9.042, 24.062], [1.122, 1.025, 25.825], [8.114, 10.156, 24.352], [5.877, 7.017, 18.724], [3.01, 0.746, 21.709], [0.959, 8.332, 16.564], [9.868, 1.067, 23.871], [4.616, 1.025, 25.824], [2.862, 3.795, 24.067], [10.027, 6.685, 17.069], [1.144, 6.428, 20.488], [4.616, 10.155, 24.353], [8.158, 5.067, 22.19], [1.113, 3.465, 25.885], [2.332, 6.782, 16.35], [3.423, 4.322, 15.558], [6.365, 6.318, 23.875], [2.864, 7.571, 25.457], [0.597, 1.972, 18.09], [2.864, 2.318, 25.452], [2.735, 5.606, 21.61], [9.865, 2.321, 25.453], [9.221, 7.76, 21.264], [5.908, 10.158, 18.324], [1.111, 8.718, 25.879], [1.115, 4.906, 24.36], [9.849, 6.008, 21.671], [7.306, 8.634, 18.669], [2.868, 1.072, 23.865], [8.087, 10.282, 22.23], [4.466, 3.214, 19.521], [4.611, 3.465, 25.881], [6.352, 1.42, 21.725], [6.36, 5.119, 21.264], [9.868, 3.79, 24.066], [8.108, 1.028, 25.822], [1.013, 4.94, 22.346], [1.121, 6.278, 25.829], [1.114, 10.158, 24.352], [1.088, 0.391, 22.286], [2.87, 6.321, 23.873], [2.864, 9.046, 24.07], [9.865, 6.317, 23.875], [8.117, 6.277, 25.831], [0.078, 2.975, 20.561], [8.176, 9.214, 20.477], [6.363, 1.068, 23.866], [4.616, 8.715, 25.878], [6.366, 7.569, 25.457], [2.099, 1.574, 20.059], [6.34, 3.23, 20.428], [9.865, 7.574, 25.454], [3.142, 1.609, 16.118], [6.587, 6.974, 20.563], [6.363, 2.32, 25.45], [8.117, 4.907, 24.358], [4.615, 6.275, 25.835], [2.758, 9.812, 19.936], [5.536, 0.365, 16.235], [3.728, 5.973, 15.664], [5.276, 2.488, 14.498], [2.126, 9.802, 16.967], [9.062, 5.5, 17.914], [2.814, 2.992, 18.18], [5.084, 7.105, 9.507], [2.743, 3.668, 11.979], [1.879, 8.226, 20.229], [6.264, 6.585, 13.312], [4.363, 2.207, 21.336], [9.854, 9.59, 16.682], [1.176, 3.212, 19.199], [9.553, 0.026, 20.096], [0.592, 8.243, 14.58], [4.611, 5.021, 22.204], [6.432, 7.362, 11.332], [9.054, 4.005, 17.16], [9.079, 5.413, 19.662], [8.132, 2.291, 21.958], [4.694, 10.352, 22.261], [3.403, 7.354, 20.689], [5.087, 6.254, 16.678], [5.105, 5.194, 19.417], [1.051, 8.683, 21.602], [5.381, 3.087, 17.226], [4.742, 8.576, 18.313], [8.316, 10.168, 16.093], [4.831, 1.961, 16.021], [0.98, 8.25, 18.721], [8.534, 0.654, 14.752]]}, "structure_after_r2SCAN": {"cell_angstrom": [10.5, 10.5, 31.0], "elements": "O Si O Si O O O O O O Si O Si O O O O Si O Si O O O Si O O Si O O O O Si Si Si O O Si O Si O O O O O O O Si Si Si O Si O Si Si O Si O O O O Si O Si Si O O O O O O Si O O Hf O O O O O O O Hf O O Hf O O Hf Hf Hf Hf O O O O O Hf O O O O O Hf O Hf Hf Hf O Hf O Hf Hf O O O Hf O Hf Hf O O O O Hf O O O O O O Hf O O Hf O O Hf O O Hf Hf O O O Tc O O Tc O Na O Tc Na O O Tc O O O O O O O O O O O O O O Tc Tc O O", "tags": "100011000101101101011011100110011111000111001110001001111000010000000100112112122211122211122211212112212121122112112112212212222112221121122211111111111111111111111111111111", "positions_angstrom": [[0.126, 4.424, 12.262], [8.499, 0.38, 6.338], [6.005, 5.307, 7.93], [9.253, 5.872, 6.873], [6.831, 2.25, 11.95], [6.864, 3.886, 9.957], [2.183, 1.842, 8.119], [8.112, 10.235, 7.781], [0.698, 2.908, 6.198], [6.366, 8.998, 9.302], [9.8, 2.844, 7.045], [9.124, 5.599, 10.377], [0.97, 1.822, 9.213], [5.594, 0.103, 7.312], [3.117, 5.991, 10.88], [9.049, 1.113, 11.141], [1.512, 9.627, 7.787], [7.146, 8.594, 10.739], [10.091, 1.973, 8.382], [9.51, 7.008, 9.697], [4.3, 4.101, 9.606], [7.318, 10.379, 5.326], [6.782, 1.053, 9.611], [3.828, 4.52, 11.135], [1.027, 3.147, 10.134], [7.854, 5.862, 6.041], [1.434, 7.113, 6.024], [7.113, 9.974, 11.646], [2.87, 8.236, 9.744], [1.994, 0.681, 5.758], [9.397, 4.352, 7.412], [0.228, 8.125, 12.923], [0.016, 0.567, 11.572], [1.138, 3.251, 11.754], [9.672, 6.875, 12.588], [3.974, 6.509, 14.091], [5.011, 2.874, 6.123], [5.503, 6.865, 5.823], [4.252, 7.87, 5.831], [8.706, 8.28, 10.288], [10.417, 9.618, 12.282], [0.899, 0.516, 10.177], [9.069, 6.907, 8.136], [4.816, 9.271, 5.115], [0.615, 7.103, 9.99], [1.686, 7.729, 12.244], [6.727, 3.844, 11.605], [2.5, 8.381, 8.179], [2.096, 2.129, 6.514], [8.59, 2.023, 6.316], [2.038, 7.219, 10.766], [5.71, 4.23, 5.542], [5.738, 3.947, 8.806], [9.336, 5.388, 11.972], [7.916, 4.663, 12.378], [7.437, 0.983, 11.122], [7.352, 8.713, 14.989], [1.685, 7.072, 7.643], [0.053, 6.23, 5.905], [9.991, 10.393, 6.032], [1.025, 9.971, 6.257], [5.245, 4.47, 11.963], [6.66, 10.376, 8.493], [6.28, 5.552, 6.329], [3.852, 8.416, 7.297], [5.303, 1.534, 5.241], [3.381, 3.003, 6.089], [5.571, 2.79, 7.668], [1.128, 8.597, 5.429], [0.733, 1.804, 12.398], [5.718, 0.02, 5.688], [2.946, 6.941, 5.338], [7.112, 0.196, 16.971], [2.26, 0.53, 17.782], [5.839, 8.348, 23.792], [0.274, 4.245, 18.142], [6.023, -0.421, 19.898], [5.837, 3.102, 23.793], [6.96, 5.584, 17.314], [7.59, 2.775, 25.604], [7.589, 8.027, 25.604], [4.087, 4.216, 24.086], [4.24, 0.808, 18.232], [2.202, 3.698, 20.022], [9.2, 0.492, 21.416], [9.338, 8.35, 23.788], [0.596, 0.333, 25.551], [7.588, 9.464, 24.078], [5.412, 6.48, 18.479], [2.556, 0.2, 21.451], [0.601, 7.941, 16.449], [9.341, 0.375, 23.597], [4.09, 0.333, 25.551], [2.336, 3.103, 23.794], [9.551, 6.262, 16.76], [0.665, 5.962, 20.376], [4.09, 9.463, 24.079], [7.651, 4.465, 21.905], [0.586, 2.773, 25.611], [1.845, 6.34, 15.927], [2.985, 4.041, 14.749], [5.838, 5.626, 23.602], [2.338, 6.879, 25.183], [0.404, 1.503, 17.733], [2.338, 1.626, 25.178], [2.204, 5.115, 21.45], [9.339, 1.629, 25.179], [8.746, 7.177, 21.087], [5.474, 9.632, 18.044], [0.584, 8.026, 25.605], [0.588, 4.214, 24.086], [9.356, 5.414, 21.436], [6.872, 8.138, 18.304], [2.341, 0.38, 23.591], [7.551, 9.658, 21.97], [3.941, 2.643, 19.469], [4.084, 2.773, 25.607], [5.906, 0.851, 21.513], [5.844, 4.654, 21.059], [9.342, 3.098, 23.792], [7.581, 0.336, 25.548], [0.505, 4.268, 22.064], [0.594, 5.586, 25.555], [0.587, 9.466, 24.078], [0.607, -0.076, 21.928], [2.343, 5.629, 23.599], [2.337, 8.354, 23.796], [9.338, 5.625, 23.601], [7.59, 5.585, 25.557], [-0.261, 2.383, 20.143], [7.588, 8.531, 20.257], [5.837, 0.376, 23.592], [4.09, 8.023, 25.604], [5.839, 6.877, 25.183], [2.049, 1.247, 19.698], [5.83, 2.735, 20.298], [9.339, 6.882, 25.18], [2.654, 1.1, 15.654], [6.15, 6.558, 20.307], [5.836, 1.628, 25.176], [7.59, 4.215, 24.084], [4.089, 5.583, 25.561], [2.29, 9.332, 19.69], [4.887, -0.551, 15.788], [3.306, 5.576, 15.348], [4.484, 1.019, 13.481], [1.844, 9.338, 16.797], [8.601, 5.065, 17.586], [2.543, 2.712, 17.834], [5.046, 7.09, 9.565], [2.72, 3.64, 11.922], [1.493, 7.749, 20.052], [5.84, 7.624, 13.509], [3.952, 1.654, 21.301], [9.497, 9.241, 16.747], [0.851, 2.821, 18.866], [8.986, -0.681, 19.824], [0.306, 8.227, 14.492], [4.075, 4.444, 21.94], [6.376, 7.387, 11.366], [8.657, 3.583, 16.82], [8.639, 4.937, 19.324], [7.694, 1.688, 21.624], [4.133, 9.672, 21.984], [2.981, 6.87, 20.549], [4.45, 5.513, 16.612], [4.707, 4.681, 19.21], [0.615, 8.212, 21.399], [5.202, 2.276, 15.791], [4.294, 8.066, 18.086], [8.189, 9.931, 15.822], [4.322, 0.986, 15.154], [0.655, 7.614, 18.501], [8.725, 0.554, 14.711]]}, "run_times": ["melt and quench of 2 cells with the learned potential PET-MAD, 64 runs (174 atoms): 2,402 to 5,936 s each on 4 vCPUs (AMD EPYC, Intel Xeon).", "r²SCAN relaxation, 128 runs (174 atoms): 200 to 1,229 s each on 16 vCPUs (AMD EPYC, Intel Xeon).", "HSE06 single point, 3 runs (174 atoms): 1,116 to 1,695 s each on 16 vCPUs (Intel Xeon)."]}